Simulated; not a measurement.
{"formula": "LiFeO2", "space_group": "Pna2_1", "property": "magnetic ground state among collinear orders", "method": {"name": "r²SCAN+U (U = 2.5 eV on Fe)", "program": "dft", "known_error": "On oxides and halides with a U in our tests, it told rightly whether a magnet has a net moment or is an antiferromagnet in 158 of 184, missed measured ordered moments by 0.3 μB on average, and gave an order to 10 of 11 that really have none. Its competing phases and elements may have used one too. Put on one zero, their energies agreed within 0.13 meV per atom in nine of ten, but about one magnetic run in fifty ended in another state."}, "notes": ["The moments are spins alone, and a site's is that within a sphere whose radius is about 0.4 of its atom's shortest bond.", "In our tests on oxides, the gap in r²SCAN with a U missed measured ones by 0.5 eV on average, and was about as often too wide as too narrow."], "caution": "Some of these results are doubtful; see the notes after them.", "structure": {"cell": {"a": 5.484, "b": 6.37, "c": 5.055}, "sites": [["Li", "4a", 0.0821, 0.1245, 0], ["Fe", "4a", 0.0854, 0.6262, 0.004], ["O", "4a", 0.0735, 0.6146, 0.3754], ["O", "4a", 0.0892, 0.1354, 0.3936]], "relaxed_in": "r²SCAN+U (U = 2.5 eV on Fe)", "starting_structure": "a calculated one from the Materials Cloud three-dimensional crystals database, as copied in the data set Massive Atomic Diversity"}, "values": {"magnetic_order": "antiferromagnetic", "kind_of_order_is_decided_in_this_method": true, "net_moment_μB_per_formula_unit": 0.0, "site_moments_μB": {"Fe": [3.71, -3.71]}, "list_of_orders": [{"order": "the ground state's order (spins opposed in all of the Fe–Fe pairs at 3.14 Å, all at 3.19 Å, none at 5.53 Å and all at 5.57 Å)", "energy_meV_per_magnetic_atom": -237}, {"order": "spins opposed in half of the Fe–Fe pairs at 3.14 Å, all at 3.19 Å, 1/3 at 5.53 Å and none at 5.57 Å", "energy_meV_per_magnetic_atom": -188}, {"order": "spins opposed in half of the Fe–Fe pairs at 3.14 Å, all at 3.19 Å, 1/3 at 5.53 Å and all at 5.57 Å", "energy_meV_per_magnetic_atom": -187}, {"order": "spins opposed in all of the Fe–Fe pairs at 3.14 Å, half at 3.19 Å, 2/3 at 5.53 Å and half at 5.57 Å", "energy_meV_per_magnetic_atom": -174}, {"order": "parallel spins", "energy_meV_per_magnetic_atom": 0}]}, "ground_state": {"method": "r²SCAN+U", "program": "dft", "energy_above_hull_meV_per_atom": 12}, "notes_on_the_results": {"notes": ["By their coarse meshes of k-points, the list's energies can be several meV off.", "The crystal lies 12 meV per atom above another structure of this formula, one from the Materials Project in space group I4_1/amd.", "Spins are opposed in all of the Fe–Fe pairs at 3.14 Å and in all at 3.16 Å. The spins form alternating (010) layers, 1.6 Å apart.", "This is the lowest state found from 15 collinear starts. The list's distances and energies, per Fe, are from rougher runs with fewer k-points, on the structure relaxed from parallel spins. With the two compared states relaxed and with the full k-points, this state lies 252 meV per Fe below parallel spins. The list leaves out further states, from −132 up."]}}